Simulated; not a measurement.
{"property": "binding energies and charge levels of a defect pair", "host": "zinc-blende GaAs", "formula": "GaAs", "space_group": "F-43m", "defect": "N on a site of As next to Se on a site of As", "symbol": "N_As–Se_As", "method": "The defects' values and the gaps are calculated by DFT, and not measured. The main ones are the hybrid HSE06's, with r²SCAN's beside them where those were obtained. The program is the DFT code, a plane-wave PAW code, at 420 eV, with one mean-value k-point in each supercell. In every functional the cell is held at r²SCAN's lattice, and the host's sites and the distances between them are r²SCAN's. At each charge r²SCAN relaxed many starts in the small cell (sites, bonds made or broken, spins and random moves), and the best of those in the main cell. HSE06 then relaxed the best few at the charges that might be stable, with further starts where a carrier might settle on one atom. In the main cell the lowest states' energies add r²SCAN's change from that k-point to a 2×2×2 mesh. Charged cells have Kumagai and Oba's correction (Phys. Rev. B 89, 195205), by our own code, with the static permittivity. Band edges are the perfect crystal's in the same functional, a hybrid's from a coarse mesh plus r²SCAN's change to a fine one, and they aren't shifted to the measured gap. As a check of the size, r²SCAN's lowest structures were relaxed again in the large cell. There is no spin–orbit coupling, dispersion term or vibrational energy. Each run's spin is collinear and fixed. Open shells with no net spin were tried only on dangling bonds in a covalent crystal, or where some moments had turned over by themselves. Holes on separate anions were mostly tried only with parallel spins, so their net spin is undecided.", "known_error": "Against 60 measured levels of pairs, most of them in Si and none a deep one in an oxide, this method's HSE06 missed by 0.09 eV on average and by at most 0.42, so close levels or spins may be in the wrong order, and 14 of the 60 came out metastable or at or beyond a band's edge. Against 18 measured binding energies HSE06 missed by 0.21 eV on average and by at most 0.74, nearly always binding too strongly. Other functionals' values weren't checked against measurements. Levels in wide-gap oxides and nitrides are probably less sure, since they move with the share of exact exchange. The large cell moved about 95% of r²SCAN's levels and bindings by 0.09 eV or less, though it tends to move a layered host's further. Searching 61 defects again, with three times the random moves, found a lower state in HSE06 for 5 of them, by 0.2 to 0.5 eV, and at 7 of 183 stable charges.", "definitions": "The two parts are nearest neighbours of their kinds of site, and an interstitial lies beside its partner or on an atom beside it. A binding energy is the separate parts' energy less the pair's, so it's positive where they attract. At a fixed charge the parts share it in the cheapest way that their counted states allow, which may leave a hole (h⁺) or an electron (e⁻) to the crystal. At a given Fermi level each has its own stable charge, and electrons come and go at that level. A neutral defect is the lowest of its neutral state and its charged ones with their carriers given to the crystal, at the band's edge or self-trapped. Each charge has the lowest sites, shape and spin that were found for it, so a level may join states on unlike sites. Levels are thermodynamic. Stable charges, structures and unlabelled values are HSE06's. A level at or just beyond an edge is of a localised state, and may lie inside the real gap, above all where HSE06's is too narrow. Another functional's values are for the same charges, from its own valence band, and may lie outside its own gap. They're left out where no such state was obtained in it, or its lowest isn't counted. A state isn't counted if a carrier has over 30% of its weight spread on the far half of the atoms, so shallow, hydrogen-like levels are missing, and such a donor or acceptor shows as charged across the gap. Nor is one in which the host breaks down at an extreme charge, by joining its anions with more holes than the parts bring or by further atoms leaving their sites, though most that have a milder charge's shape do count, as do most pairs with v_O at +2. Such states weren't searched in full. A state's energy is its cell's less the perfect cell's, with its electrons exchanged at the valence band's top and no reservoir for its atoms. Its nearest atoms are in Å from its middle. An atom's moment is the spin in its share of the cell, which can be a neighbour's dangling bond's. A small v is a vacancy.", "notes_with_values_in_HSE06_unless_they_name_another_method": ["Some of these results are doubtful; see the notes after them."], "band_gap_eV": {"HSE06": 1.35, "r2SCAN": 0.96}, "binding_energies": {"at_fixed_charge": [{"reaction": "N_As(0) + Se_As(+1) → N_As–Se_As(+1)", "binding_eV": {"HSE06": 0.03, "r2SCAN": 0.03, "r2SCAN_in_the_large_cell": 0.02}}, {"reaction": "N_As(0) + Se_As(+1) + 2 e⁻ → N_As–Se_As(-1)", "binding_eV": {"HSE06": 0.06}}], "by_fermi_level_in_HSE06": [{"fermi_level": "the valence band's top", "reaction": "N_As(0) + Se_As(+1) → N_As–Se_As(+1)", "binding_eV": {"HSE06": 0.03}}, {"fermi_level": "mid-gap", "reaction": "N_As(0) + Se_As(+1) → N_As–Se_As(+1)", "binding_eV": {"HSE06": 0.03}}, {"fermi_level": "the conduction band's bottom", "reaction": "N_As(0) + Se_As(+1) + 2 e⁻ → N_As–Se_As(-1)", "binding_eV": {"HSE06": 0.06}}], "between_neutral_defects_in_HSE06": {"binding_eV": {"HSE06": 0.03}, "with_their_carriers_in_the_crystal": ["N_As–Se_As(+1)", "Se_As(+1)"]}, "further_apart_in_r2SCAN": {"charge": 1, "about": "Some pairings beyond nearest neighbours, on the nearest pair's kinds of site, each relaxed once at its spin, with no search. A negative energy means that it's bound more strongly.", "pairings": [{"sites_apart_Å": 5.67, "energy_above_the_nearest_pair_eV": {"r2SCAN": -0.01}}]}}, "stable_charges_in_HSE06": [1, -1], "charge_transition_levels": [{"transition": "(+1/-1)", "above_valence_band_eV": {"HSE06": 1.34, "r2SCAN": 1.07, "r2SCAN_in_the_large_cell": 1.08}, "below_conduction_band_in_HSE06_eV": 0.01}], "levels_of_metastable_charges_between": [{"transition": "(0/-1)", "above_valence_band_eV": {"HSE06": 1.26, "r2SCAN": 1.05}, "below_conduction_band_in_HSE06_eV": 0.09}], "parts_alone": {"N_As": {"stable_charges_in_HSE06": [0], "charge_transition_levels": []}, "Se_As": {"stable_charges_in_HSE06": [1], "charge_transition_levels": []}}, "states": [{"method": "HSE06, with r²SCAN's change to the finer mesh in its energy", "charge": 1, "stable_for_fermi_levels_eV": [0.0, 1.34], "net_spin_μB": 0, "structure": "One N lies on a 4-fold site of As, with 4 Ga at 2.02 to 2.09 Å. One Se lies on a 4-fold site of As, with 4 Ga at 2.54 to 2.66 Å. Those two atoms are 3.92 Å apart.", "energy_eV": {"HSE06": 3860.728}, "of_which_Kumagai_Oba_correction_eV": 0.046, "nearest_atoms": ["N -1.39 1.39 0.00", "Se 1.39 -1.39 0.00", "Ga -0.27 0.27 1.26", "Ga -0.19 2.59 -1.19", "Ga -2.59 0.19 -1.19", "Ga -2.60 2.60 1.19", "Ga -0.01 -2.91 -1.48", "Ga 2.91 0.01 -1.48", "Ga 2.91 -2.91 1.46"]}, {"method": "HSE06, with r²SCAN's change to the finer mesh in its energy", "charge": 0, "stable_for_fermi_levels_eV": null, "net_spin_μB": 1, "structure": "One Se lies on a 4-fold site of As, with 4 Ga at 2.53 to 2.70 Å. One N lies on a 4-fold site of As, with 4 Ga at 2.03 to 2.06 Å. Those two atoms are 3.99 Å apart. Its largest moments, in μB, are 0.10 on Ga.", "energy_eV": {"HSE06": 3862.138}, "of_which_Kumagai_Oba_correction_eV": 0}, {"method": "HSE06, with r²SCAN's change to the finer mesh in its energy", "charge": -1, "stable_for_fermi_levels_eV": [1.34, 1.35], "net_spin_μB": 0, "structure": "One Ga lies between the sites, with 1 N at 1.90 Å, 3 Ga at 2.49 to 3.20 Å and 2 As at 2.64 Å. One Se lies on a 4-fold site of As, with 3 Ga at 2.47 to 2.48 Å. One N lies 0.77 Å from a 4-fold site of As, with 3 Ga at 1.88 to 1.90 Å. A 4-fold site of Ga is empty, 1.37 Å from the Ga, 2.43 Å from the Se and 2.52 Å from the N.", "energy_eV": {"HSE06": 3863.399}, "of_which_Kumagai_Oba_correction_eV": 0.132, "nearest_atoms": ["Ga -0.81 0.81 0.76", "Se 1.56 -1.56 -0.53", "N -0.91 0.91 -1.13", "Ga 0.01 2.35 -1.93", "Ga -2.35 -0.01 -1.93", "As 1.38 1.26 2.16", "As -1.26 -1.38 2.16", "Ga 3.02 -3.02 0.83", "Ga 0.19 -3.02 -1.99", "Ga 3.02 -0.19 -1.99", "Ga -2.54 2.54 1.19", "As 1.60 1.21 -3.40", "As -1.21 -1.61 -3.40"], "next_state_found": {"method": "HSE06", "higher_by_eV": {"HSE06": 0.31}, "net_spin_μB": 0, "structure": "One N lies 0.41 Å from a 4-fold site of As, with 4 Ga at 1.96 to 2.14 Å. One Se lies on a 4-fold site of As, with 4 Ga at 2.45 to 2.79 Å. Those two atoms are 4.60 Å apart."}}], "search": {"charges_tried": [-3, -2, -1, 0, 1, 2, 3], "r2SCAN_relaxations_in_the_small_cell": 328, "r2SCAN_relaxations_in_the_main_cell": 26, "HSE06_relaxations": 6}, "host_crystal": {"lattice": "relaxed in r²SCAN", "primitive_cell_Å": ["2.8335 -2.8335 0.0000", "-2.8335 0.0000 -2.8333", "2.8335 2.8335 0.0000"], "atoms_Å": ["Ga 0.0000 0.0000 0.0000", "As 1.4167 -1.4167 -1.4167"], "static_permittivity_in_r2SCAN_xx_yy_zz": [13.6, 13.6, 13.6], "supercells": {"small": {"atoms": 64, "nearest_image_Å": 11.3}, "main": {"atoms": 216, "nearest_image_Å": 17.0, "matrix": [[3, 6, 3], [3, 0, 3], [3, 0, -3]], "k_point": [0.23, -0.23, -0.25]}, "large": {"atoms": 440, "nearest_image_Å": 23.7}}}, "notes_on_the_results": {"notes_with_values_in_HSE06_unless_they_name_another_method": ["N_As–Se_As(-1) has more of the host's atoms off their sites than at +1, so its further carriers may be held by the rearranged host as much as by the defect."]}, "run_times": ["search of many r²SCAN relaxations, four at a time, in the small cell, 10 runs (64 atoms): 1,424 to 2,440 s each on 16 vCPUs (AMD EPYC, Intel Xeon).", "r²SCAN relaxation, in the main cell: 72 s on 32 vCPUs (AMD EPYC).", "r²SCAN relaxation, in the main cell, 27 runs: 7 to 23 s each on one H100.", "HSE06 band edges, in the primitive cell (2 atoms): 15 s on 32 vCPUs (AMD EPYC).", "r²SCAN band edges, in the primitive cell, 2 runs (2 atoms): 6 to 25 s each on 32 vCPUs (AMD EPYC).", "HSE06 relaxation, in the main cell, 7 runs: 16 to 68 s each on one H100.", "r²SCAN single point, in the main cell on 2×2×2 k-points: 273 s on 32 vCPUs (AMD EPYC).", "r²SCAN single point, in the main cell on 2×2×2 k-points, 10 runs: 11 to 22 s each on one H100.", "r²SCAN single point, in the main cell, 3 runs: 5 to 9 s each on one H100.", "r²SCAN relaxation, in the large cell, 3 runs: 14 to 20 s each on one H100."]}